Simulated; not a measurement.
{"material": "P6₃/mmc Hf₂S(0001) on Cmcm YGe₃(001)", "family": "joints between two conductors", "design": {"substrate": "YGe3", "film": "Hf2S", "fit": 1}, "method": "One abrupt interface between two stoichiometric slabs in vacuum, at 0 K, with the film strained to the substrate. Indices are on the axes of each space group's standard setting. Each crystal was relaxed beforehand in r²SCAN+rVV10 in VASP. The learned potential PET-MAD ranked its faces and endings, and with D3 chose the arrangement, and but for magnetic metals and some other magnets set the film's thinning and inner displacements and each slab's far face, which DFT holds as they are. r²SCAN+rVV10 in our DFT code (PAW, 480 eV, dipole correction) relaxed up to 6 Å on each side of the interface, and the same atoms of each slab alone, for up to three pairs of endings. The values are those of the pair with the highest work of separation less the cost of its two cuts, which is the potential's less what the bare slabs gain in DFT.", "check_against_measurements": {"summary": "The works were compared with published values for 30 pairs. The 6 pairs of solid elements, whose values rest on estimated surface energies, were 0.27 J/m² off (root mean square), but the 24 of a metal on a carbide, nitride or boride, mostly measured as liquid drops and then raised by 28% (the median by which the solid metals' calculated surface energies exceed their liquids' measured surface tensions), were 1.3 J/m² too high on average, and their differences hardly beat predicting none (1.15 against 1.26 J/m²). The work functions of 41 faces, nearly all of elements, were 0.31 eV off, and 0.11 eV too low on average. Works between other compounds, and the distance, are unchecked. About a fifth of the library was added after this comparison: most of its magnets, ordered alloys and semimetals, every crystal of over 24 atoms, and those with Pr, Nd or a noble gas.", "properties": {"work of separation": {"bar": "missed, with an error in a change of 1.18 J/m², against a bar of 0.45 and 1.44 for predicting no change", "least_change_taken_as_resolved": "1.45 J/m²"}, "contact potential": {"bar": "missed, with an error in a change of 0.41 eV, against a bar of 0.30 and 0.82 for predicting no change", "least_change_taken_as_resolved": "0.45 eV"}}}, "warnings": ["Nothing tests how far the two crystals would react in time, or whether this interface could be grown. Other faces, endings or oxygen contents can give very different values."], "substrate": {"formula": "YGe3", "space_group": "Cmcm", "lattice_lengths_A": [3.998, 21.045, 3.886], "face": "(001)", "cells_in_the_ending": 1, "outer_planes_before_relaxing": "YGe₃, YGe₃ at 1.9 Å", "on_the_relaxed_bare_face": "each element's outermost atom lies at a depth of 0.0 Å for Ge and 0.1 Å for Y", "bare_work_function_eV": 4.13}, "film": {"formula": "Hf2S", "space_group": "P6_3/mmc", "lattice_lengths_A": [3.366, 3.366, 11.71], "face": "(0001)", "cells_in_the_ending": 1, "outer_planes_before_relaxing": "Hf, Hf at 2.3 Å", "on_the_relaxed_bare_face": "each element's outermost atom lies at a depth of 0.0 Å for Hf and 4.1 Å for S", "note": "The lattice lengths are the unstrained crystal's, and the bare levels the strained film's.", "bare_work_function_eV": 4.51}, "fit": "13 cells of Hf₂S(0001) on 3 of YGe₃(001), with [2-750] along [100], in 126.2 Å² and 150 atoms; the film is strained by +0.1% and −1.2% in the plane and +0.1% along its normal", "values": {"work_of_separation_J_per_m2": 3.12, "shortest_distance_across_A": 2.58, "contact_potential_eV": 0.38}, "standard_errors": {}, "definitions": {"work_of_separation_J_per_m2": "The energy to part the interface into two relaxed slabs, with the film still strained.", "shortest_distance_across_A": "The shortest distance between an atom of the substrate and one of the film.", "contact_potential_eV": "The film's work function less the substrate's, on the bare faces that join."}, "search": ["the learned potential PET-MAD, with D3's dispersion, relaxed 32 placings of 2 pairs of endings, and has a work of separation of 3.23 J/m² for this one", "YGe₃ ends, before relaxing and in one cell of its face, in YGe₃, YGe₃ at 1.9 Å", "Hf₂S ends, before relaxing and in one cell of its face, in Hf, Hf at 2.3 Å"], "other_endings": [], "bonding": "shortest distance across 2.58 Å (Hf–Ge, the film's atom first); contacts within 1.17 times their covalent radii and 0.7 Å of both atoms' shortest: Hf–Ge 20.6 per nm² at 2.58–3.17 Å, Hf–Y 5.5 per nm² at 3.10–3.44 Å", "structure": {"cell_A": [[-11.995, 0.0, 0.0], [-5.997, -10.523, 0.0], [0.0, 0.0, 35.84]], "symbols": "Y Ge Ge Ge Y Ge Ge Ge Y Ge Ge Ge Y Ge Ge Ge Y Ge Ge Ge Y Ge Ge Ge Y Ge Ge Ge Y Ge Ge Ge Y Ge Ge Ge Y Ge Ge Ge Y Ge Ge Ge Y Ge Ge Ge Y Ge Ge Ge Y Ge Ge Ge Y Ge Ge Ge Y Ge Ge Ge Y Ge Ge Ge Y Ge Ge Ge S Hf Hf S Hf Hf S Hf Hf S Hf Hf S Hf Hf S Hf Hf S Hf Hf S Hf Hf S Hf Hf S Hf Hf S Hf Hf S Hf Hf S Hf Hf S Hf Hf S Hf Hf S Hf Hf S Hf Hf S Hf Hf S Hf Hf S Hf Hf S Hf Hf S Hf Hf S Hf Hf S Hf Hf S Hf Hf S Hf Hf", "substrate_atoms": 72, "positions_from_the_learned_potential_A": [[-11.99, -1.66, 7.03], [-12.0, -9.98, 6.86], [-9.99, -3.86, 7.13], [-9.99, -6.26, 7.28], [-10.0, -8.76, 8.87], [-9.99, -0.71, 8.99], [-12.0, -6.53, 9.02], [-11.99, -4.05, 8.86], [-11.99, -1.76, 10.93], [-12.0, -9.73, 10.95], [-10.0, -4.0, 11.09], [-9.99, -6.47, 10.99], [-10.03, -8.74, 12.85], [-10.05, -0.89, 12.86], [-12.03, -6.47, 12.98], [-11.88, -4.0, 12.87], [-12.11, -1.75, 15.03], [-12.06, -9.86, 14.73], [-10.07, -3.89, 15.03], [-9.87, -6.33, 14.85], [-10.2, -8.67, 16.48], [-10.19, -0.43, 17.21], [-12.47, -6.66, 17.01], [-11.99, -4.05, 16.94], [-7.99, -1.66, 7.03], [-8.0, -9.98, 6.86], [-5.99, -3.86, 7.13], [-5.99, -6.26, 7.28], [-6.0, -8.76, 8.87], [-5.99, -0.71, 8.99], [-8.0, -6.53, 9.02], [-7.99, -4.05, 8.86], [-7.99, -1.76, 10.93], [-8.0, -9.73, 10.95], [-6.0, -4.0, 11.09], [-5.99, -6.47, 10.99], [-6.05, -8.76, 12.87], [-5.99, -0.89, 12.85], [-8.02, -6.46, 13.06], [-7.98, -4.0, 12.85], [-8.03, -1.71, 14.86], [-8.15, -9.87, 14.77], [-5.91, -3.98, 15.29], [-5.84, -6.41, 14.85], [-6.27, -8.73, 16.48], [-6.04, -0.45, 17.05], [-8.5, -6.29, 17.21], [-7.85, -3.72, 16.92], [-3.99, -1.66, 7.03], [-15.99, -9.98, 6.86], [-13.99, -3.86, 7.13], [-13.99, -6.26, 7.28], [-14.0, -8.76, 8.87], [-2.0, -0.71, 8.99], [-4.0, -6.53, 9.02], [-3.99, -4.05, 8.86], [-4.0, -1.76, 10.93], [-15.99, -9.73, 10.95], [-13.99, -4.0, 11.09], [-13.99, -6.47, 10.99], [-14.05, -8.78, 12.86], [-2.03, -0.88, 12.87], [-4.05, -6.47, 13.01], [-3.95, -4.01, 12.84], [-4.03, -1.77, 14.99], [-16.15, -9.93, 14.8], [-14.02, -4.02, 15.14], [-13.84, -6.45, 14.79], [-14.17, -8.85, 16.43], [-2.21, -0.58, 17.03], [-4.34, -6.82, 17.12], [-3.73, -4.3, 16.97], [-5.6, -1.85, 28.98], [-4.22, -0.49, 27.44], [-3.76, -2.38, 25.03], [-5.59, -1.82, 23.23], [-3.73, -2.4, 21.41], [-4.16, -0.43, 19.06], [-10.67, -9.14, 28.98], [-9.29, -7.78, 27.44], [-8.84, -9.66, 25.03], [-10.7, -9.15, 23.25], [-8.81, -9.72, 21.56], [-9.13, -7.9, 19.31], [-9.75, -5.9, 28.98], [-8.37, -4.54, 27.44], [-7.91, -6.42, 25.03], [-9.78, -5.87, 23.3], [-7.93, -6.43, 21.63], [-8.32, -4.58, 19.34], [-2.37, -1.04, 28.98], [-6.98, -10.21, 27.44], [-12.53, -1.57, 25.03], [-2.38, -1.06, 23.25], [-12.55, -1.62, 21.45], [-6.82, -10.24, 19.19], [-7.44, -8.33, 28.98], [-6.06, -6.97, 27.44], [-5.61, -8.85, 25.03], [-7.46, -8.32, 23.31], [-5.64, -8.82, 21.56], [-6.2, -6.96, 19.22], [-6.52, -5.09, 28.98], [-5.14, -3.73, 27.44], [-4.68, -5.61, 25.03], [-6.5, -5.04, 23.24], [-4.67, -5.57, 21.4], [-5.34, -3.45, 18.99], [-11.13, -0.23, 28.98], [-15.75, -9.4, 27.44], [-9.3, -0.76, 25.03], [-11.16, -0.23, 23.24], [-9.4, -0.73, 21.4], [-15.84, -9.07, 19.15], [-16.21, -7.52, 28.98], [-14.83, -6.16, 27.44], [-14.37, -8.04, 25.03], [-16.21, -7.47, 23.23], [-14.34, -8.0, 21.48], [-14.61, -6.08, 19.02], [-3.29, -4.28, 28.98], [-1.91, -2.92, 27.44], [-13.45, -4.8, 25.03], [-3.29, -4.26, 23.19], [-13.38, -4.77, 21.4], [-1.97, -2.89, 18.86], [-13.9, -9.95, 28.98], [-12.52, -8.59, 27.44], [-12.06, -10.47, 25.03], [-13.93, -9.93, 23.2], [-6.09, -0.0, 21.42], [-12.38, -8.62, 19.09], [-12.98, -6.71, 28.98], [-11.6, -5.35, 27.44], [-11.14, -7.23, 25.03], [-12.99, -6.67, 23.24], [-11.11, -7.27, 21.55], [-11.3, -5.53, 19.14], [-12.06, -3.47, 28.98], [-10.68, -2.11, 27.44], [-10.22, -3.99, 25.03], [-12.08, -3.45, 23.26], [-10.21, -4.0, 21.55], [-10.78, -2.38, 19.03], [-8.83, -2.66, 28.98], [-7.45, -1.3, 27.44], [-6.99, -3.18, 25.03], [-8.84, -2.6, 23.24], [-6.98, -3.12, 21.51], [-7.77, -1.23, 18.92]], "relaxed_positions_A": [[-11.99, -1.66, 7.03], [-12.0, -9.98, 6.86], [-9.99, -3.86, 7.13], [-9.99, -6.26, 7.28], [-10.0, -8.76, 8.87], [-9.99, -0.71, 8.99], [-12.0, -6.53, 9.02], [-11.99, -4.05, 8.86], [-11.99, -1.76, 10.93], [-12.0, -9.73, 10.95], [-10.0, -4.0, 11.09], [-9.99, -6.47, 10.99], [-10.03, -8.77, 12.85], [-10.05, -0.9, 12.86], [-12.05, -6.49, 12.9], [-11.88, -4.03, 12.87], [-12.09, -1.79, 15.03], [-12.05, -9.86, 14.75], [-10.1, -3.94, 14.99], [-9.8, -6.38, 14.86], [-10.11, -8.73, 16.49], [-10.1, -0.46, 17.12], [-12.33, -6.68, 16.97], [-11.96, -4.07, 16.94], [-7.99, -1.66, 7.03], [-8.0, -9.98, 6.86], [-5.99, -3.86, 7.13], [-5.99, -6.26, 7.28], [-6.0, -8.76, 8.87], [-5.99, -0.71, 8.99], [-8.0, -6.53, 9.02], [-7.99, -4.05, 8.86], [-7.99, -1.76, 10.93], [-8.0, -9.73, 10.95], [-6.0, -4.0, 11.09], [-5.99, -6.47, 10.99], [-6.04, -8.77, 12.87], [-6.0, -0.88, 12.86], [-8.08, -6.49, 12.91], [-7.9, -4.03, 12.88], [-8.05, -1.73, 14.87], [-8.14, -9.92, 14.77], [-6.01, -3.98, 15.04], [-5.83, -6.43, 14.91], [-6.27, -8.77, 16.49], [-6.05, -0.43, 17.05], [-8.3, -6.37, 17.1], [-7.66, -3.8, 16.93], [-3.99, -1.66, 7.03], [-15.99, -9.98, 6.86], [-13.99, -3.86, 7.13], [-13.99, -6.26, 7.28], [-14.0, -8.76, 8.87], [-2.0, -0.71, 8.99], [-4.0, -6.53, 9.02], [-3.99, -4.05, 8.86], [-4.0, -1.76, 10.93], [-15.99, -9.73, 10.95], [-13.99, -4.0, 11.09], [-13.99, -6.47, 10.99], [-14.05, -8.78, 12.86], [-2.03, -0.89, 12.87], [-4.06, -6.5, 12.95], [-3.95, -4.04, 12.82], [-4.04, -1.82, 14.98], [-16.14, -9.9, 14.78], [-14.04, -4.03, 15.11], [-13.79, -6.46, 14.8], [-14.15, -8.84, 16.45], [-2.19, -0.67, 17.02], [-4.31, -6.83, 17.04], [-3.74, -4.3, 16.97], [-5.63, -1.82, 28.97], [-4.25, -0.46, 27.42], [-3.8, -2.34, 25.01], [-5.63, -1.8, 23.23], [-3.77, -2.35, 21.41], [-4.16, -0.43, 19.07], [-10.71, -9.11, 28.97], [-9.33, -7.75, 27.42], [-8.87, -9.63, 25.01], [-10.74, -9.11, 23.27], [-8.87, -9.66, 21.55], [-9.21, -7.8, 19.3], [-9.79, -5.87, 28.97], [-8.4, -4.51, 27.42], [-7.95, -6.39, 25.01], [-9.81, -5.83, 23.3], [-7.96, -6.38, 21.61], [-8.41, -4.56, 19.28], [-2.4, -1.01, 28.97], [-7.02, -10.18, 27.42], [-12.56, -1.53, 25.01], [-2.42, -1.02, 23.25], [-12.58, -1.59, 21.44], [-6.93, -10.18, 19.23], [-7.48, -8.3, 28.97], [-6.1, -6.94, 27.42], [-5.64, -8.82, 25.01], [-7.5, -8.28, 23.3], [-5.66, -8.78, 21.57], [-6.23, -6.93, 19.18], [-6.56, -5.06, 28.97], [-5.18, -3.7, 27.42], [-4.72, -5.58, 25.01], [-6.53, -5.01, 23.24], [-4.69, -5.56, 21.39], [-5.33, -3.53, 19.03], [-11.17, -0.2, 28.97], [-15.79, -9.37, 27.42], [-9.33, -0.72, 25.01], [-11.2, -0.19, 23.25], [-9.43, -0.71, 21.43], [-15.94, -9.13, 19.15], [-16.24, -7.49, 28.97], [-14.86, -6.13, 27.42], [-14.41, -8.01, 25.01], [-16.23, -7.43, 23.23], [-14.36, -8.0, 21.45], [-14.64, -6.08, 19.01], [-3.33, -4.25, 28.97], [-1.95, -2.89, 27.42], [-13.48, -4.77, 25.01], [-3.33, -4.23, 23.2], [-13.44, -4.75, 21.44], [-1.99, -2.94, 18.89], [-13.94, -9.92, 28.97], [-12.56, -8.56, 27.42], [-12.1, -10.44, 25.01], [-13.96, -9.9, 23.21], [-6.1, 0.04, 21.45], [-12.33, -8.56, 19.12], [-13.02, -6.68, 28.97], [-11.63, -5.32, 27.42], [-11.18, -7.2, 25.01], [-13.04, -6.65, 23.25], [-11.15, -7.22, 21.57], [-11.44, -5.44, 19.21], [-12.09, -3.44, 28.97], [-10.71, -2.08, 27.42], [-10.26, -3.96, 25.01], [-12.12, -3.41, 23.25], [-10.25, -3.95, 21.55], [-10.8, -2.29, 19.02], [-8.86, -2.63, 28.97], [-7.48, -1.27, 27.42], [-7.03, -3.15, 25.01], [-8.88, -2.58, 23.25], [-7.03, -3.1, 21.49], [-7.76, -1.19, 18.98]], "largest_force_eV_per_A": 0.066}, "run_times": ["structure search with the learned potential PET-MAD and D3 (150 atoms): 203 s on 16 vCPUs (AMD EPYC).", "r²SCAN+rVV10 relaxation of a slab in our DFT code, 3 runs (72 to 150 atoms): 52 to 902 s each on 16 vCPUs (Intel Xeon).", "r²SCAN+rVV10 single point of a slab in our DFT code (150 atoms): 449 s on 60 vCPUs (AMD EPYC).", "r²SCAN+rVV10 single point of a slab in our DFT code, 2 runs (72 to 78 atoms): 72 to 84 s each on 16 vCPUs (AMD EPYC, Intel Xeon)."]}